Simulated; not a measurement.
{"formula": "Pb3Ga2I8", "space_group": "C2/m", "property": "electric field gradients and quadrupole couplings", "method": {"name": "r²SCAN+rVV10", "program": "dft", "known_error": "In our tests on 74 crystals, 83 quadrupole couplings of various elements lay typically 10% from the measured ones, and within 25% four times in five, though small ones can be far off."}, "notes": ["The gradients are for atoms at rest. Vzz is the tensor's principal value of largest size. A coupling is the size of eQVzz/h, for the isotope's tabulated quadrupole moment Q (Stone, IAEA, INDC(NDS)-0833, 2021). A site's number counts its element's sites in the structure's order.", "Spin–orbit coupling is left out, which can move the gradients at and beside Pb and I. In our tests it moved some heavy elements' by next to nothing, and Bi's in Bi₂Se₃ by over half.", "We haven't compared a gradient at Pb1 and Pb2 with measurement, so the known error doesn't cover it.", "The remaining notes are on the crystal's structure and ground state.", "Without spin–orbit coupling, the gap in r²SCAN+rVV10 of a halide of Tl or Pb is typically about 10% too narrow.", "With spin–orbit coupling a gap in r²SCAN+rVV10 is usually too narrow, so it needn't be nearer the real one than the gap without."], "caution": "Some of these results are doubtful; see the notes after them.", "structure": {"cell": {"a": 16.69, "b": 8.958, "c": 7.786, "beta": 107.25}, "sites": [["Pb", "2a", 0, 0, 0], ["Pb", "4h", 0, 0.2613, 0.5], ["Ga", "4i", 0.2419, 0, 0.8329], ["I", "4i", 0.1228, 0, 0.4083], ["I", "4i", 0.3834, 0, 0.5966], ["I", "8j", 0.1195, 0.2508, 0.9104]], "relaxed_in": "r²SCAN+rVV10", "starting_structure": "a calculated one from the Alexandria database"}, "values": {"sites": {"Pb1": {"Vzz_1e21_V_per_m2": 2.64, "asymmetry": 0.6}, "Pb2": {"Vzz_1e21_V_per_m2": 4.14, "asymmetry": 0.19}, "Ga": {"Vzz_1e21_V_per_m2": 1.73, "asymmetry": 0.8, "isotope": "69Ga", "quadrupole_coupling_size_MHz": 7.14, "highest_NQR_line_MHz": 3.93}, "I1": {"Vzz_1e21_V_per_m2": 14.2, "asymmetry": 0.1, "Vzz_axis": "along its bonds to Ga and Pb", "isotope": "127I", "quadrupole_coupling_size_MHz": 237, "highest_NQR_line_MHz": 70.9}, "I2": {"Vzz_1e21_V_per_m2": -30.5, "asymmetry": 0.53, "Vzz_axis": "at 88° to its shortest bond (to Pb)", "isotope": "127I", "quadrupole_coupling_size_MHz": 507, "highest_NQR_line_MHz": 145}, "I3": {"Vzz_1e21_V_per_m2": -11.6, "asymmetry": 0.92, "Vzz_axis": "towards a neighbouring Ga", "isotope": "127I", "quadrupole_coupling_size_MHz": 193, "highest_NQR_line_MHz": 51.7}}}, "ground_state": {"method": "r²SCAN+rVV10", "program": "dft", "energy_above_hull_meV_per_atom": 86, "magnetic_order": "none"}, "notes_on_the_results": {"notes": ["By Löwdin's projections, I1's p orbital along the axis of Vzz holds 1.67 electrons, and the two across it 1.79 each on average; I2's p orbital along the axis of Vzz holds 1.93 electrons, and the two across it 1.67 each on average; I3's p orbital along the axis of Vzz holds 1.79 electrons, and the two across it 1.71 each on average. These counts move charge from anions to cations, so they compare only between sites with like neighbours, and to about 0.03 electron. In our tests such counts followed large changes of a gradient, but not always those of about 10%.", "Where the asymmetry is near 1, Vzz's sign and axis say little."]}, "run_times": {"this_property": ["r²SCAN+rVV10 single point with electric field gradients (13 atoms, 75 k-points): 44 s on 16 vCPUs (Intel Xeon).", "r²SCAN+rVV10 single point (13 atoms, 75 k-points): 39 s on 16 vCPUs (Intel Xeon).", "Together these used 22 vCPU-minutes."]}}